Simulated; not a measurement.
{"material": "amorphous SiO₂/largely crystalline HfO₂ with an oxide layer of 50% La and 50% Li", "family": "dipole layers between amorphous silica and largely crystalline hafnia", "design": {"dopant": "La", "codopant": "Li", "share": 50}, "added_cations_1e14_per_cm2": {"La": 3.63, "Li": 3.63}, "method": "Learned potentials made this structure. NEP89 quenched the two films, and PET-MAD relaxed them, and then, with every mass set to 25 u, melted the middle of the stack at 5000 K, held it at 3200 K for 4.5 ps, cooled it to 1400 K in 9 ps and then to 100 K, and relaxed it. r²SCAN at 500 eV (PAW, Γ point, dipole correction) then relaxed it for up to 12 steps, towards 0.12 eV/Å. Atoms tagged 0 stayed where the potentials put them, and those tagged 2 moved as one body. The undoped stacks' and crystalline oxides' values were calculated beforehand in the DFT code, with the same PAW files. A threshold shift is the vacuum step of a blank, which is the same stack with a layer of HfO₂, less this stack's.", "check_against_measurements": "This method missed its check: for six elements, differences between mean shifts were 0.32 V off, where 0.25 was allowed and predicting no change gives 0.44. That supports a large change's direction, and not its size. The other quantities are unchecked. No measured shift was compared for Li.", "limits": "There is no silicon channel, gate metal or fixed charge, and the layer was put at the interface by hand. The potentials have no explicit long-range electrostatics. PET-MAD's energies favour large dipoles more than r²SCAN's do, so it probably exaggerates differences between layers. The slab's free faces can set its gap. The melt's height is fixed by an assumed volume for each oxide, which the added thickness mostly repeats.", "note": "This is one small glass. Its step scatters from glass to glass by 0.6 to 1.2 V, depending on the layer, so only the mean of many is a prediction. A state's shares are as the DFT code divides it among the atoms, and another division would give other shares.", "zero_of_the_shifts": "The blank only adds HfO₂ to HfO₂, which should shift nothing, yet its vacuum step lies 0.26 ± 0.05 V from that of the stack with no layer, for an unknown cause. So the zero of these shifts is unsure by about that much, and those from the blank were mostly more negative than the measured ones.", "threshold_shift_of_all_cells_V": {"mean": -0.989, "standard_error": 0.079, "cells": 128, "mean_from_the_stack_with_no_layer": -0.724}, "r2SCAN": {"vacuum_step_hafnia_less_silica_eV": 0.429, "slab_gap_eV": 3.798, "highest_filled_state_shares": {"O": 0.95, "Si": 0.0, "Hf": 0.05, "La": 0.0, "Li": 0.0}, "lowest_empty_state_shares": {"O": 0.67, "Si": 0.25, "Hf": 0.01, "La": 0.04, "Li": 0.03}, "threshold_shift_V": -1.843, "largest_force_left_eV_per_angstrom": 0.09, "dopants": {"La": {"effective_coordination_number": 4.49, "oxygen_bond_angstrom": 2.383, "share_of_its_oxygens_on_Si": 0.47, "share_of_its_oxygens_on_Hf": 0.53}, "Li": {"effective_coordination_number": 2.84, "oxygen_bond_angstrom": 1.957, "share_of_its_oxygens_on_Si": 0.67, "share_of_its_oxygens_on_Hf": 0.33}}, "Si_O_Si_bridges": 42, "oxygens_on_one_Si": 12, "O_O_bonds": 0}, "structure_from_the_learned_potentials": {"cell_angstrom": [10.5, 10.5, 28.0], "elements": "O O O O O Si Si O Si Si Si O Si Si O O O Si O Si Si O O Si Si Si O O O O O Si O O O O O O O O Si O O O Si O O O O O O O O Si O O O Si Si O Si Si Si O Si O Si O O O O O Hf O O O Hf O Hf O O O O O O O Hf O O O Hf Hf O O O O Hf O O O O O O Hf Hf O Hf O Hf O O Hf O O Hf Hf O O Hf O Hf O Hf O Hf O Hf O O Hf O Hf O O Hf O O O O O O O Hf Hf O O O La La La Li Li O Li O O Li La O O", "tags": "1010110000001111001011010011000100110011101000010101110010110100101101102112222212121122122122212121111111122221112221122112111222121212212112111111111111111111", "positions_angstrom": [[9.313, 7.993, 10.612], [6.463, 9.793, 5.147], [5.786, 5.419, 12.4], [7.145, 3.904, 5.528], [7.278, 3.315, 11.493], [9.262, 0.85, 8.844], [5.062, 9.721, 5.985], [4.737, 3.018, 6.071], [2.286, 0.317, 6.064], [1.471, 7.931, 7.333], [6.609, 5.971, 8.42], [3.157, 4.156, 7.801], [3.017, 3.83, 11.701], [8.899, 3.698, 11.743], [1.078, 8.097, 8.927], [6.354, 3.39, 14.006], [5.326, 6.929, 8.045], [5.747, 4.28, 6.262], [3.239, 4.826, 12.955], [3.699, 2.698, 7.26], [0.194, 8.788, 10.121], [4.32, 3.086, 10.915], [3.79, 0.089, 5.428], [6.831, 4.274, 12.794], [8.681, 3.822, 6.096], [6.807, 9.943, 8.414], [9.953, 10.184, 9.684], [3.0, 6.413, 15.086], [4.597, 8.189, 5.875], [6.177, 4.528, 7.813], [0.676, 4.201, 8.44], [3.756, 1.792, 9.943], [8.748, 3.639, 7.715], [8.982, 10.395, 5.208], [2.109, 2.641, 12.212], [6.525, 5.813, 10.012], [1.889, 9.407, 6.776], [8.011, 6.479, 7.699], [9.733, 2.183, 9.618], [7.629, 0.833, 8.762], [2.129, 3.936, 9.073], [4.516, 2.015, 8.479], [6.978, 6.708, 18.109], [9.978, 0.842, 7.424], [9.97, 1.032, 5.808], [5.452, 10.163, 7.524], [8.366, 7.775, 5.385], [2.239, 2.358, 9.528], [2.732, 6.909, 7.081], [1.625, 6.961, 12.897], [0.962, 0.732, 5.2], [7.026, 8.841, 16.715], [3.836, 0.371, 10.574], [2.201, 5.768, 13.791], [9.45, 2.54, 5.448], [2.49, 1.681, 6.938], [4.519, 7.465, 11.104], [7.912, 9.303, 5.726], [7.92, 8.76, 11.136], [6.834, 9.169, 9.857], [9.066, 6.73, 6.44], [5.846, 6.651, 11.329], [4.341, 6.862, 6.736], [4.889, 5.607, 5.831], [3.734, 7.896, 15.336], [9.337, 5.275, 5.758], [9.75, 3.684, 8.998], [8.24, 9.858, 12.254], [0.046, 7.358, 6.77], [2.411, 4.76, 10.442], [9.372, 4.48, 10.37], [7.828, 9.237, 7.36], [9.529, 9.419, 21.313], [9.861, 5.857, 19.244], [1.812, 6.525, 18.56], [0.142, 0.669, 21.034], [6.861, 7.669, 22.404], [5.709, 2.419, 22.843], [4.27, 2.417, 21.324], [2.901, 9.41, 22.786], [6.764, 0.338, 18.359], [0.457, 5.919, 22.849], [5.253, 1.838, 16.493], [5.71, 5.922, 22.843], [10.222, 9.307, 14.628], [9.679, 2.042, 19.246], [6.862, 4.17, 22.409], [2.9, 5.914, 22.797], [1.131, 9.307, 19.421], [0.143, 4.167, 21.037], [9.526, 2.419, 21.316], [10.419, 7.706, 18.39], [2.864, 0.667, 20.838], [5.39, 4.167, 21.028], [2.901, 2.41, 22.802], [4.337, 5.681, 19.13], [9.528, 5.919, 21.312], [5.244, 7.753, 14.819], [0.458, 2.416, 22.853], [2.73, 0.099, 17.738], [8.18, 1.904, 15.935], [2.873, 9.177, 14.924], [3.881, 7.712, 16.989], [4.697, 0.878, 18.134], [1.206, 10.051, 15.775], [4.564, 2.417, 19.215], [6.751, 6.936, 15.945], [5.391, 7.665, 21.018], [4.272, 5.915, 21.323], [2.867, 7.655, 20.838], [8.148, 2.423, 22.781], [8.491, 5.219, 17.82], [4.65, 9.327, 19.116], [10.46, 0.696, 17.146], [1.61, 7.664, 22.423], [1.608, 4.164, 22.429], [8.117, 4.169, 20.824], [2.23, 4.284, 17.112], [3.64, 5.632, 17.342], [8.117, 0.673, 20.824], [6.858, 0.67, 22.407], [7.818, 5.064, 15.889], [2.778, 8.499, 18.609], [8.148, 9.42, 22.774], [0.965, 0.831, 18.934], [0.842, 5.046, 14.345], [8.288, 1.591, 17.941], [2.865, 4.157, 20.845], [0.458, 9.417, 22.85], [4.274, 9.415, 21.315], [1.73, 2.578, 19.081], [1.61, 0.665, 22.425], [9.369, 6.885, 16.932], [0.145, 7.67, 21.029], [6.432, 3.361, 15.998], [5.71, 9.419, 22.837], [8.149, 5.923, 22.776], [8.972, 9.112, 18.945], [8.119, 7.667, 20.822], [10.093, 3.981, 17.482], [5.306, 5.067, 16.365], [5.388, 0.669, 21.022], [1.123, 4.403, 18.782], [7.015, 8.701, 18.699], [1.226, 8.464, 17.045], [1.156, 9.127, 11.334], [8.422, 4.873, 12.867], [0.137, 3.093, 15.388], [0.857, 0.852, 12.268], [9.88, 6.973, 13.678], [5.585, 4.043, 19.16], [4.71, 9.282, 10.638], [7.089, 7.565, 11.832], [2.623, 7.729, 11.536], [9.754, 2.609, 12.506], [1.156, 1.224, 14.601], [6.012, 3.606, 10.036], [8.006, 9.94, 14.687], [7.308, 3.4, 17.991], [7.927, 7.665, 14.517]]}, "structure_after_r2SCAN": {"cell_angstrom": [10.5, 10.5, 28.0], "elements": "O O O O O Si Si O Si Si Si O Si Si O O O Si O Si Si O O Si Si Si O O O O O Si O O O O O O O O Si O O O Si O O O O O O O O Si O O O Si Si O Si Si Si O Si O Si O O O O O Hf O O O Hf O Hf O O O O O O O Hf O O O Hf Hf O O O O Hf O O O O O O Hf Hf O Hf O Hf O O Hf O O Hf Hf O O Hf O Hf O Hf O Hf O Hf O O Hf O Hf O O Hf O O O O O O O Hf Hf O O O La La La Li Li O Li O O Li La O O", "tags": "1010110000001111001011010011000100110011101000010101110010110100101101102112222212121122122122212121111111122221112221122112111222121212212112111111111111111111", "positions_angstrom": [[9.171, 8.024, 10.319], [6.463, 9.793, 5.147], [5.781, 5.351, 12.369], [7.145, 3.904, 5.528], [7.282, 3.274, 11.373], [9.312, 0.837, 8.87], [5.062, 9.721, 5.985], [4.737, 3.018, 6.071], [2.286, 0.317, 6.064], [1.471, 7.931, 7.333], [6.609, 5.971, 8.42], [3.157, 4.156, 7.801], [3.042, 3.737, 11.682], [8.889, 3.654, 11.71], [1.085, 8.077, 8.91], [6.241, 3.195, 13.826], [5.326, 6.929, 8.045], [5.747, 4.28, 6.262], [3.256, 4.695, 12.956], [3.699, 2.698, 7.26], [0.147, 8.718, 10.09], [4.336, 3.0, 10.884], [3.79, 0.089, 5.428], [6.796, 4.166, 12.715], [8.681, 3.822, 6.096], [6.807, 9.943, 8.414], [10.131, 10.246, 9.706], [2.783, 6.23, 15.056], [4.597, 8.189, 5.875], [6.177, 4.528, 7.813], [0.676, 4.201, 8.44], [3.718, 1.744, 9.919], [8.748, 3.639, 7.715], [8.982, 10.395, 5.208], [2.131, 2.531, 12.123], [6.519, 5.802, 10.0], [1.889, 9.407, 6.776], [8.011, 6.479, 7.699], [9.746, 2.198, 9.604], [7.679, 0.787, 8.81], [2.127, 3.926, 9.067], [4.516, 2.015, 8.479], [6.908, 6.501, 17.891], [9.978, 0.842, 7.424], [9.97, 1.032, 5.808], [5.452, 10.163, 7.524], [8.366, 7.775, 5.385], [2.224, 2.337, 9.471], [2.732, 6.909, 7.081], [1.376, 6.631, 12.904], [0.962, 0.732, 5.2], [6.722, 8.612, 16.511], [3.715, 0.298, 10.49], [2.073, 5.482, 13.756], [9.45, 2.54, 5.448], [2.49, 1.681, 6.938], [4.417, 7.337, 11.087], [7.912, 9.303, 5.726], [7.842, 8.713, 11.032], [6.714, 9.132, 9.805], [9.066, 6.73, 6.44], [5.787, 6.596, 11.317], [4.341, 6.862, 6.736], [4.889, 5.607, 5.831], [3.548, 7.717, 15.171], [9.337, 5.275, 5.758], [9.748, 3.701, 9.002], [8.192, 9.858, 12.08], [0.046, 7.358, 6.77], [2.444, 4.707, 10.444], [9.39, 4.49, 10.373], [7.828, 9.237, 7.36], [9.37, 9.268, 21.081], [9.691, 5.685, 19.019], [1.667, 6.354, 18.372], [-0.017, 0.518, 20.801], [6.701, 7.517, 22.172], [5.55, 2.268, 22.611], [4.11, 2.266, 21.092], [2.742, 9.259, 22.554], [6.574, 0.135, 18.139], [0.298, 5.768, 22.617], [5.055, 1.632, 16.26], [5.55, 5.771, 22.611], [9.965, 9.116, 14.698], [9.503, 1.889, 19.022], [6.702, 4.018, 22.177], [2.741, 5.762, 22.565], [0.947, 9.132, 19.18], [-0.017, 4.016, 20.804], [9.367, 2.268, 21.084], [10.272, 7.534, 18.227], [2.705, 0.516, 20.606], [5.23, 4.016, 20.795], [2.742, 2.258, 22.57], [4.247, 5.589, 18.934], [9.369, 5.768, 21.08], [5.017, 7.516, 14.57], [0.298, 2.265, 22.621], [2.522, -0.059, 17.492], [7.972, 1.652, 15.724], [2.69, 8.989, 14.735], [3.774, 7.59, 16.815], [4.521, 0.7, 17.926], [1.067, 9.902, 15.654], [4.423, 2.258, 18.972], [6.5, 6.711, 15.743], [5.232, 7.514, 20.786], [4.113, 5.764, 21.091], [2.708, 7.504, 20.605], [7.989, 2.272, 22.549], [8.349, 4.961, 17.613], [4.461, 9.176, 18.906], [10.301, 0.587, 16.938], [1.45, 7.513, 22.19], [1.448, 4.013, 22.197], [7.958, 4.018, 20.592], [2.218, 4.052, 17.066], [3.506, 5.475, 17.17], [7.958, 0.522, 20.592], [6.699, 0.518, 22.174], [7.683, 4.869, 15.693], [2.62, 8.304, 18.421], [7.989, 9.268, 22.542], [0.805, 0.683, 18.744], [0.855, 4.612, 14.373], [8.139, 1.326, 17.739], [2.706, 4.006, 20.613], [0.299, 9.266, 22.618], [4.115, 9.264, 21.083], [1.564, 2.398, 18.96], [1.45, 0.514, 22.192], [9.346, 6.639, 16.698], [-0.014, 7.518, 20.796], [6.248, 3.136, 15.814], [5.55, 9.268, 22.604], [7.99, 5.772, 22.544], [8.781, 8.945, 18.649], [7.96, 7.516, 20.589], [9.991, 3.817, 17.218], [5.16, 4.869, 16.175], [5.228, 0.518, 20.79], [0.984, 4.217, 18.582], [6.82, 8.493, 18.482], [1.058, 8.235, 16.827], [1.076, 8.927, 11.353], [8.382, 4.725, 12.897], [-0.238, 2.735, 15.1], [0.87, 0.734, 12.037], [9.875, 6.697, 14.396], [5.433, 3.888, 18.951], [4.528, 9.147, 10.567], [6.991, 7.577, 11.779], [2.445, 7.495, 11.636], [9.736, 2.522, 12.427], [0.966, 0.951, 14.344], [6.006, 3.496, 9.929], [7.779, 9.716, 14.466], [7.178, 3.17, 17.765], [7.728, 7.423, 14.375]]}, "run_times": ["melt and quench of 2 cells with the learned potential PET-MAD, 64 runs (160 atoms): 3,018 to 5,734 s each on 4 vCPUs (AMD EPYC, Intel Xeon).", "r²SCAN relaxation, 128 runs (160 atoms): 147 to 932 s each on 16 vCPUs (AMD EPYC, Intel Xeon).", "HSE06 single point, 4 runs (160 atoms): 391 to 880 s each on 16 vCPUs (AMD EPYC, Intel Xeon)."]}